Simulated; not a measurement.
{"formula": "La2AlSe", "space_group": "Cmcm", "property": "electric field gradients and quadrupole couplings", "method": {"name": "r²SCAN+rVV10", "program": "dft", "known_error": "In our tests on 74 crystals, 83 quadrupole couplings of various elements lay typically 10% from the measured ones, and within 25% four times in five, though small ones can be far off."}, "notes": ["The gradients are for atoms at rest. Vzz is the tensor's principal value of largest size. A coupling is the size of eQVzz/h, for the isotope's tabulated quadrupole moment Q (Stone, IAEA, INDC(NDS)-0833, 2021). A site's number counts its element's sites in the structure's order."], "caution": "Some of these results are doubtful; see the notes after them.", "structure": {"cell": {"a": 4.489, "b": 24.265, "c": 4.293}, "sites": [["La", "4c", 0, 0.068, 0.25], ["La", "4c", 0, 0.3161, 0.25], ["Al", "4c", 0, 0.466, 0.25], ["Se", "4c", 0, 0.1922, 0.25]], "relaxed_in": "r²SCAN+rVV10", "starting_structure": "a calculated one from the Alexandria database"}, "values": {"sites": {"La1": {"Vzz_1e21_V_per_m2": 1.19, "asymmetry": 0.85, "isotope": "139La", "quadrupole_coupling_size_MHz": 5.91, "highest_NQR_line_MHz": 1.17}, "La2": {"Vzz_1e21_V_per_m2": -4.61, "asymmetry": 0.22, "isotope": "139La", "quadrupole_coupling_size_MHz": 23.0, "highest_NQR_line_MHz": 4.9}, "Al": {"Vzz_1e21_V_per_m2": -0.92, "asymmetry": 0.57, "Vzz_axis": "along a", "isotope": "27Al", "quadrupole_coupling_size_MHz": 3.25, "highest_NQR_line_MHz": 0.923}, "Se": {"Vzz_1e21_V_per_m2": -4.07, "asymmetry": 0.22}}}, "ground_state": {"method": "r²SCAN+rVV10", "program": "dft", "energy_above_hull_meV_per_atom": 47, "magnetic_order": "none"}, "notes_on_the_results": {"notes": ["By Löwdin's projections, Al's p orbital along the axis of Vzz holds 0.85 electrons, and the two across it 0.78 each on average. These counts move charge from anions to cations, so they compare only between sites with like neighbours, and to about 0.03 electron. In our tests an imbalance of under 0.2 electron followed the gradient poorly.", "At La1, La2 and Se, a coarser mesh of k-points may change the gradient by up to a quarter, or by 0.04 × 10²¹ V/m² where it is small.", "Where the asymmetry is near 1, Vzz's sign and axis say little."]}, "run_times": {"this_property": ["r²SCAN+rVV10 single point with electric field gradients, 2 runs (8 atoms): 13 s (800 k-points) and 21 s (1,760 k-points) on 16 vCPUs (AMD EPYC).", "r²SCAN+rVV10 single point (8 atoms, 384 k-points): 17 s on 16 vCPUs (AMD EPYC).", "Together these used 14 vCPU-minutes."]}}